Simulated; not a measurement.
{"formula": "K2C6O4Br2·2H2O", "space_group": "P2_1/c", "property": "relaxed structure and formation energy", "method": {"name": "r²SCAN+rVV10", "program": "dft", "known_error": "On molecular and organic crystals with hydrogen in our tests, none with a Hubbard U, it put 14 formation energies 0.1 eV per atom below their measured enthalpies, and made volumes 5% too small, on average. Its competing phases and elements may have used one too. Put on one zero, their energies agreed within 0.13 meV per atom in nine of ten, but about one magnetic run in fifty ended in another state."}, "notes": ["The hull is built from a list of measured and predicted phases of these elements, in the same method. Most of those were relaxed by a learned potential and then loosely by DFT, which in a few left the potential's cell as it was.", "The formation energy leaves out zero-point energy, which matters with so much hydrogen.", "A label such as H1 counts that element's sites, in the structure's order.", "Our list of phases has no other structure of this formula, so none was compared.", "The gap in r²SCAN+rVV10 is typically 20 to 30% too narrow, by our tests."], "caution": "Some of these results are doubtful; see the notes after them.", "values": {"formation_energy_eV_per_atom": -0.88, "energy_above_hull_meV_per_atom": 252, "cohesive_energy_eV_per_atom": 4.75, "band_gap_eV": 1.53, "gap_is_direct": false, "least_direct_gap_eV": 1.55, "density_g_per_cm3": 2.64, "volume_Å3_per_atom": 12.89, "magnetic_order": "none", "dimensions_of_bonding": 3, "is_polar": false, "nearest_neighbours_Å": {"H–O": 0.97, "C–O": 1.25, "C–C": 1.39, "C–Br": 1.89, "K–O": 2.68}, "neighbours": {"K": "7 O at 2.68 to 3.21 Å and 2 Br at 3.61 and 3.66 Å [1 more O at 3.58 Å]", "H1": "1 O at 0.98 Å, facing 1 O at 1.70 Å (O–H···O 171°)", "H2": "1 O at 0.97 Å, facing 1 O at 2.08 Å (O–H···O 146°)", "C1": "2 C at 1.39 and 1.40 Å (124° apart) and 1 Br at 1.89 Å", "C2 and C3": "1 O at 1.25 to 1.26 Å and 2 C at 1.39 to 1.54 Å", "O1 and O3": "1 C at 1.25 to 1.26 Å and 2 K at 2.72 to 3.02 Å", "O2": "2 H at 0.97 and 0.98 Å (105° apart) and 3 K (1 at 2.68, 1 at 2.83 and 1 at 3.21 Å, the nearest two 85° apart)", "Br": "1 C at 1.89 Å and 2 K at 3.61 and 3.66 Å"}, "shortest_distances_of_other_pairs_Å": {"K–C": 3.48, "K–K": 3.74}, "lowest_mixture_of_other_formulas": [{"formula": "CO2", "space_group": "Pa-3", "share_of_atoms": 0.3, "formation_energy_eV_per_atom": -1.384, "structure_is_from": "the Materials Project"}, {"formula": "H2O", "space_group": "R-3", "share_of_atoms": 0.3, "formation_energy_eV_per_atom": -1.067, "structure_is_from": "the Materials Project"}, {"formula": "KBr", "space_group": "Fm-3m", "share_of_atoms": 0.2, "formation_energy_eV_per_atom": -1.979, "structure_is_from": "the Materials Project"}, {"formula": "C", "share_of_atoms": 0.2}], "energy_above_that_mixture_meV_per_atom": 252}, "measured": ["Measured at an unlisted temperature: a = 3.844 Å, b = 9.417 Å, c = 15.100 Å and β = 96.81° (Molčanov and Kojić-Prodić, Acta Crystallographica B, 2012; COD 2105054). The relaxed volume is 5.0% smaller. In the measured cell, the relaxed fractional coordinates put every atom but H within 0.14 Å of its measured place, and every H within 0.27 Å. A measured place of H is often rough, above all where it was found with X-rays, which hardly see H and put it too near the atom that it is bonded to.", "Measured: volume 13.57 Å³/atom (293 K, diffraction)."], "structure": {"cell": {"a": 3.736, "b": 9.325, "c": 14.995, "beta": 99.22}, "sites": [["K", "4e", 0.1256, 0.1682, 0.2947], ["H", "4e", 0.4891, 0.0642, 0.7529], ["H", "4e", 0.3929, 0.1274, 0.6565], ["C", "4e", 0.3722, 0.6442, 0.4965], ["C", "4e", 0.3751, 0.568, 0.5766], ["C", "4e", 0.4888, 0.5884, 0.419], ["O", "4e", 0.2762, 0.6183, 0.6465], ["O", "4e", 0.3376, 0.048, 0.6938], ["O", "4e", 0.4903, 0.6546, 0.3469], ["Br", "4e", 0.2241, 0.6613, 0.9945]], "relaxed_in": "r²SCAN+rVV10", "before_relaxation": {"source": "a measured one from the Crystallography Open Database", "space_group": "P2_1/c", "cell": {"a": 3.844, "b": 9.417, "c": 15.1, "beta": 96.81}, "sites": [["K", "4e", 0.1065, 0.1705, 0.2915], ["H", "4e", 0.442, 0.044, 0.7506], ["H", "4e", 0.445, 0.121, 0.664], ["C", "4e", 0.3741, 0.6428, 0.4977], ["C", "4e", 0.3915, 0.5707, 0.5781], ["C", "4e", 0.4807, 0.5847, 0.419], ["O", "4e", 0.3088, 0.6222, 0.6487], ["O", "4e", 0.3461, 0.0438, 0.6909], ["O", "4e", 0.4778, 0.6497, 0.3468], ["Br", "4e", 0.2271, 0.6668, 0.9951]]}}, "notes_on_the_results": {"notes": ["DFT reaches this structure both by itself and after a learned potential has taken the relaxation's first steps. No distortion of lower symmetry was looked for, except any that an order of spins or orbitals brings, so the crystal may be unstable against one.", "Its volume ends 5% smaller than in the measured structure from which it began.", "The formation energy is relative to bcc K, H₂ molecules, graphite, O₂ molecules and solid Br₂.", "The relaxed crystal is itself among the listed phases, and the Materials Project or the COD lists a sample in its space group.", "No moments survive from a start with parallel spins.", "The band gap is indirect, from a point near k = (0.16, 0.45, −0.52) to Γ. The least direct gap lies at a point near k = (0.08, 0.44, −0.25). Here k is in the reciprocal axes of the conventional cell."]}, "run_times": {"relaxation_and_ground_state": ["The learned potential PET-MAD, first guess at the structure, which DFT may not use (40 atoms): 24 s on 4 vCPUs (AMD EPYC).", "r²SCAN+rVV10 single point, 3 runs (40 atoms): from 13 s (20 k-points, spin-polarised) to 19 s (72 k-points) on 16 vCPUs (AMD EPYC), summing to 46 s.", "r²SCAN+rVV10 relaxation, 3 runs (40 atoms): from 13 s (20 k-points, 2 steps) to 31 s (20 k-points, 10 steps) on 16 vCPUs (AMD EPYC), summing to 62 s.", "r²SCAN+rVV10 single point with band energies, 3 runs (40 atoms, 20 k-points): from 11 s (bands at 15 k-points) to 15 s (bands at 31 k-points) on 16 vCPUs (AMD EPYC), summing to 40 s.", "Together these used 41 vCPU-minutes."]}}